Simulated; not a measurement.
{"material": "perovskite SrTiO₃ with 1 Zr for Ti in 4 formula units, as a (111) film at +2% biaxial strain", "wanted": "its permittivity, soft modes and gap, as a capacitor's dielectric", "series": ["perovskite SrTiO₃ with 1 Zr for Ti in 4 formula units, as a (hkl) film at +2% biaxial strain: the film's plane changes", "perovskite SrTiO₃ with 1 Zr for Ti in 4 formula units, as a (111) film under biaxial strain: the strain changes", "perovskite SrTiO₃ with 1 M for Ti in 4 formula units, as a (111) film at +2% biaxial strain: M changes"], "method": "Plane-wave PAW DFT in VASP 6.6.1 (a patched build, r10), at 0 K and without spin, in a neutral periodic cell, Sr₄Ti₃ZrO₁₂. It has a cutoff of 600 eV, mostly the GW potentials, a correction for Pulay stress, and 16 k-points, moved a quarter of a step off Γ. The learned potential PET-MAD searched for distortions from 33 shaken starts, and PBEsol relaxed its lowest 3 minima and went on from the lowest. Each functional relaxed the atoms and the lattice itself, and went on downhill wherever a vibration at Γ was unstable, alone or with a strain, whose stiffness was taken from the learned potential. So only distortions with this cell's period were tried. The film is a bulk cell with no surfaces, which can stretch and shear out of its plane. Its strain is counted from the stress-free cell's lattice in the same functional, made cubic at its own volume, and is positive in tension. Force constants are by central differences: along all 57 directions in PBEsol, and along the soft and polar ones (15 in r²SCAN+rVV10 and 20 in the LDA) in the others, with PBEsol's between the rest. Optical permittivities and Born charges are by perturbation theory, which VASP doesn't have for meta-GGAs. So each permittivity that is labelled r²SCAN+rVV10 has that functional's structure and forces, but PBEsol's optical part and Born charges on that structure. For fields of 1 MV/cm, the atoms are relaxed at fixed strain under the field's forces on their zero-field Born charges, with the symmetry that the field leaves. Gaps are on a finer mesh through Γ. A hybrid's is for the r²SCAN+rVV10 structure, as PBEsol's gap there plus the hybrid's change from it on a coarse mesh. The dielectric-dependent hybrid is PBE0 with its share of exact exchange set to 1 over PBEsol's mean optical permittivity there.", "definitions": "Permittivities are relative and at fixed strain, for one domain with classical ions at 0 K, and have no part from moving walls, hopping defects or carriers. a, b and c are the conventional axes of the ideal perovskite structure, as this cell deforms them. Where it shears them, values along a, b and c are along the three perpendicular directions that lie nearest to them. A mean is a third of the trace. A numerical range is for every force constant being 0.1 eV/Å² stiffer or softer, and a permittivity is given as over a value where a direction that carries a dipole is too flat to resolve. The permittivity between two fields is the change in electric displacement over the change in field, each applied to the relaxed cell. An axis's soft mode is the lowest transverse vibration that gives at least a tenth of the ions' permittivity along it, or else the one that gives most. Where several give about a tenth, a slight change in the forces can change which that is. Even with no strain, a film's plane can split equal vibrations, and so their share. A negative frequency is an imaginary one. A polar distortion is one that allows a polarisation which the ions on their ideal sites wouldn't, and may be only a dopant's off-centring. Shifts are from the nearest ideal sites, less the anions' mean shift. Their polarisation has no part from the electrons, and includes that of the atoms that move around a dopant or vacancy, which isn't ferroelectricity. Space groups hold within 0.012 Å, and coordinations are Hoppe's effective ones. A cell's framework is the bonds of the cations on Ti's sites, up to 1.3 times each one's mean length. The cell counts as its phase while it keeps most of the ideal framework's bonds, gains few others, and keeps roughly its shape, so it may be tilted, distorted, or rebuilt around a dopant.", "known_errors": ["Against measurements, where the first method is judged by marks that were set beforehand. In these checks alone, a cell with any polar distortion counts as having a 1/ε of 0, since none of the measured crystals is ferroelectric.", "1/ε of titanates and KTaO₃ at room temperature, in r²SCAN+rVV10, PBEsol and the LDA: 5 values are off by a mean 46%, 61% and 32%, or with signs −43%, −61% and −12% (mark 20%). That misses. Scored again afterwards, with each polar cell's own permittivity: 5 values are off by a mean 36%, 42% and 32%, or with signs −33%, −41% and −12%.", "1/ε of rutile, titanates and BaZrO₃ under 50 K, in r²SCAN+rVV10, PBEsol and the LDA: 6 values are off by a mean 32%, 49% and 31%, or with signs −27%, −49% and −2.7% (mark 20%). That misses.", "1/ε between undoped oxides or their axes, in r²SCAN+rVV10, PBEsol and the LDA: 20 changes are off by 23%, 24% and 26% of their mean size (mark 50%); the sign is right in 20, 20 and 20 of 20 (mark 80%). That passes. Scored again afterwards, with each polar cell's own permittivity: 20 changes are off by 24%, 26% and 26% of their mean size; the sign is right in 20, 19 and 20 of 20.", "1/ε with doping or alloying, in rutile, perovskites and MgO, where Al in rutile has only a sign, in r²SCAN+rVV10, PBEsol and the LDA: 7 changes are off by 132%, 122% and 136% of their mean size (mark 50%); the sign is right in 8, 5 and 7 of 10 (mark 80%). That misses. Scored again afterwards, with each polar cell's own permittivity: 7 changes are off by 62%, 72% and 63% of their mean size; the sign is right in 8, 6 and 7 of 10.", "Whether a crystal, alloy or strained film is ferroelectric when cold, in r²SCAN+rVV10, PBEsol and the LDA: it's right in 17, 15 and 17 of 19 (mark 80%). That passes.", "Anatase's soft mode under strain, with no measurement on strained rutile, in r²SCAN+rVV10, PBEsol and the LDA: 3 changes are off by 113%, 121% and 62% of their mean size (mark 50%); the sign is right in 3, 3 and 3 of 3 (mark 100%). That misses.", "SrTiO₃'s permittivity between ±1 MV/cm at room temperature, from a fit that is probably extrapolated, and which of two directions in rutile a field lowers more, in r²SCAN+rVV10, PBEsol and the LDA: 1 value is off by 39%, 54% and 17%, or with signs 39%, 54% and 17% (mark 30%); the sign is right in 1, 1 and 1 of 1 (mark 100%). That misses.", "Undoped oxides' soft modes at room temperature, in r²SCAN+rVV10, PBEsol and the LDA: 11 values are off by a mean 17%, 27% and 15%, or with signs −14%, −27% and −9% (mark 15%). That misses.", "Lattice constants from rutile to RuO₂, IrO₂ and SnO₂, in r²SCAN+rVV10, PBEsol and the LDA: 6 changes are off by 10%, 17% and 16% of their mean size (mark 20%); the sign is right in 6, 6 and 6 of 6 (mark 100%). That passes.", "Undoped oxides' lattice constants at room temperature, in r²SCAN+rVV10, PBEsol and the LDA: 12 values are off by a mean 0.2%, 0.3% and 1.2%, or with signs −0.2%, −0.3% and −1.2% (mark 0.5%). That passes.", "Undoped oxides' optical permittivity, which for the first method is PBEsol's on its structure, in r²SCAN+rVV10, PBEsol and the LDA: 7 values are off by a mean 15%, 16% and 15%, or with signs 15%, 16% and 15% (mark 10%). That misses.", "Undoped oxides' gaps, mostly optical ones, in HSE06, the dielectric-dependent hybrid, r²SCAN+rVV10, PBEsol and the LDA: 18 values are off by a mean 8%, 6%, 29%, 42% and 40%, or with signs −2.6%, 3.0%, −29%, −42% and −40% (mark 10%); 11 changes are off by 38%, 20%, 38%, 48% and 43% of their mean size (mark 50%); the sign is right in 10, 11, 10, 9 and 10 of 11 (mark 80%). That passes.", "Undoped SrTiO₃ is slightly ferroelectric here in r²SCAN+rVV10 and PBEsol, but not in the LDA, so a change that undoes this can raise its permittivity. The real crystal isn't polar even when cold, because of its ions' quantum motion, which is left out here.", "A ferroelectric cell's permittivity is that of one frozen domain. So a dopant or strain that makes it more polar can lower it here, and yet raise it at room temperature, by bringing the Curie point nearer. No such permittivity has a check against measurements.", "A finer k-mesh moved a soft mode's force constant by up to 0.1 eV/Å² in rutile, anatase and SrTiO₃, which is about 3% of a permittivity of 100, and 30% of one of 1,000. Equivalent axes can differ by as much. Four cases were repeated whole on finer meshes, which moved their gaps by under 1%.", "In the first 63 repeats in Quantum ESPRESSO, with other potentials, PBEsol's 1/ε differed by a median 3%. Soft crystals differed more: KTaO₃'s permittivity was about 330 here and 2,500 there, and BaO's 109 and 75.", "A doped cell is one arrangement, and not an average over them. So the arrangement, and the cell's shape, can decide the sign of a change, and of a trend with the share.", "The learned potential slightly favours polar forms. Of the first 135 cells that were searched again from another seed, two ended lower, by 1 and 4 meV per formula unit. "], "doubts": ["Some of these results are doubtful; see the notes after them."], "static_permittivity_normal_to_the_film": {"r²SCAN+rVV10": 68.2, "PBEsol": 81.8, "LDA": 99.7}, "static_permittivity_along_a_b_c": {"r²SCAN+rVV10": [75.5, 72.9, 44.9], "PBEsol": [98.2, 78.5, 48.2], "LDA": [105, 99.2, 48.9]}, "mean_static_permittivity": {"r²SCAN+rVV10": 64.4, "PBEsol": 75.0, "LDA": 84.5}, "principal_static_permittivities": {"r²SCAN+rVV10": [42.9, 68.5, 81.9], "PBEsol": [46.6, 73.9, 104], "LDA": [46.4, 86.7, 120]}, "optical_permittivity_along_a_b_c": {"PBEsol on the r²SCAN+rVV10 structure": [5.48, 5.52, 5.4], "PBEsol": [5.46, 5.51, 5.37], "LDA": [5.61, 5.64, 5.5]}, "normal to the film": {"static_permittivity's_numerical_range": {"r²SCAN+rVV10": [63.8, 82.3], "PBEsol": [71.5, "no upper bound"], "LDA": [89.8, 128]}, "permittivity_between_fields_of_±1_MV_per_cm": {"r²SCAN+rVV10": 70.4, "PBEsol": 82.8, "LDA": 195}, "polarisation_gained_in_each_field_uC_per_cm2": {"r²SCAN+rVV10": [6.3, 6.0], "PBEsol": [7.85, 6.63], "LDA": [17.11, 17.28]}, "energy_stored_in_each_field_J_per_cm3": {"r²SCAN+rVV10": [3.21, 3.01], "PBEsol": [4.01, 3.28], "LDA": [5.4, 6.92]}}, "soft_mode_along_a_b_c_per_cm": {"r²SCAN+rVV10": [48, 135, 147], "PBEsol": [36, 118, 122], "LDA": [50, 94, 146]}, "its_share_of_the_ions'_permittivity": {"r²SCAN+rVV10": [0.18, 0.12, 0.21], "PBEsol": [0.34, 0.12, 0.12], "LDA": [0.22, 0.1, 0.14]}, "the_cell's_lowest_and_highest_optical_vibration_per_cm": {"PBEsol": [36, 793]}, "gap_eV": {"r²SCAN+rVV10": 2.89, "PBEsol": 2.54, "LDA": 2.34, "HSE06": 4.03, "dielectric-dependent hybrid": 4.16}, "dielectric-dependent_hybrid's_share_of_exact_exchange": 0.183, "space_group": {"r²SCAN+rVV10": "P1, with a polar distortion", "PBEsol": "P1, with a polar distortion", "LDA": "P1, with a polar distortion"}, "a_b_c_A": {"r²SCAN+rVV10": [3.979, 3.983, 4.01], "PBEsol": [3.97, 3.977, 4.003], "LDA": [3.93, 3.933, 3.963]}, "angles_deg": {"r²SCAN+rVV10": [91.0, 91.1, 91.5], "PBEsol": [91.0, 91.1, 91.5], "LDA": [91.1, 91.2, 91.6]}, "volume_per_formula_unit_A3": {"r²SCAN+rVV10": 63.49, "PBEsol": 63.16, "LDA": 61.21}, "mean_polar_shift_of_Ti_along_a_b_c_A": {"r²SCAN+rVV10": [-0.073, 0.071, 0.098], "PBEsol": [-0.076, 0.075, 0.104], "LDA": [-0.053, 0.057, 0.09]}, "polarisation_of_the_ions'_shifts_by_formal_charges_uC_per_cm2": {"r²SCAN+rVV10": 16.4, "PBEsol": 17.7, "LDA": 14.2}, "mean_angle_at_the_anions_that_join_octahedra_deg": {"r²SCAN+rVV10": 166.5, "PBEsol": 165.5, "LDA": 164.9}, "as_a_film": {"normal_along_a_b_c": [0.58, 0.58, 0.57], "mean_stress_in_the_plane_GPa": {"r²SCAN+rVV10": 5.7, "PBEsol": 5.5, "LDA": 5.9}, "energy_over_the_stress-free_cell_meV_per_formula_unit": {"r²SCAN+rVV10": 45.8, "PBEsol": 43.2, "LDA": 44.8}}, "what_explains_them_in_r²SCAN+rVV10": {"by_element": {"Sr": {"mean_bond_A": 2.758, "shortest_bond_A": 2.56, "coordination": 10.5, "largest_shift_A": 0.14, "mean_PBEsol_born_charge_along_a_b_c_e": [2.51, 2.53, 2.57]}, "Zr": {"mean_bond_A": 2.085, "shortest_bond_A": 2.068, "coordination": 6.0, "largest_shift_A": 0.05, "mean_PBEsol_born_charge_along_a_b_c_e": [6.5, 6.47, 6.49]}, "Ti": {"mean_bond_A": 1.949, "shortest_bond_A": 1.847, "coordination": 5.4, "largest_shift_A": 0.18, "mean_PBEsol_born_charge_along_a_b_c_e": [6.27, 6.35, 6.0]}, "O": {"largest_shift_A": 0.36, "mean_PBEsol_born_charge_along_a_b_c_e": [-2.95, -2.97, -2.9]}}, "framework's_bonds": {"ideal": 24, "lost": 0, "new": 0}, "valence_edge": {"over_the_mean_potential_at_the_oxygen_cores_eV": 121.96, "elements'_shares": {"O": 0.97}}, "conduction_edge": {"over_the_mean_potential_at_the_oxygen_cores_eV": 124.85, "elements'_shares": {"Ti": 0.88, "O": 0.09}}}, "changes": {"from": "perovskite SrTiO₃ with 1 Zr for Ti in 4 formula units, as a (111) film at 0% biaxial strain", "1000 over the static permittivity normal to the film": {"r²SCAN+rVV10": 3.4, "PBEsol": -1.4, "LDA": 1.9, "methods_agree_on_the_sign": "no"}, "1000 over the mean static permittivity": {"r²SCAN+rVV10": 5.6, "PBEsol": 1.0, "LDA": 4.1, "methods_agree_on_the_sign": "yes"}, "the permittivity between fields of ±1 MV/cm normal to the film": {"r²SCAN+rVV10": -93.6, "PBEsol": -96.2, "LDA": 50.0, "methods_agree_on_the_sign": "no"}, "the gap, in eV": {"r²SCAN+rVV10": 0.27, "PBEsol": 0.23, "LDA": 0.2, "HSE06": 0.28, "dielectric-dependent hybrid": 0.31, "methods_agree_on_the_sign": "yes"}}, "r²SCAN+rVV10_structure": {"cell_A": [[3.925, 3.933, -0.046], [4.032, -4.032, 0.0], [0.107, 0.099, -8.018]], "fractional_positions": {"Sr": "0.9971 0.9929 0.4881; 0.0063 0.9925 0.0016; 0.4980 0.4981 0.4888; 0.5012 0.4921 0.0063", "Zr": "0.9985 0.4986 0.7495", "Ti": "0.0000 0.4812 0.2513; 0.4996 0.9968 0.7354; 0.5000 0.9844 0.2370", "O": "0.0065 0.5384 0.4925; 0.9942 0.4739 0.0111; 0.2165 0.2037 0.7403; 0.4974 0.9717 0.5039; 0.2584 0.2674 0.2650; 0.5071 0.0360 0.0096; 0.2945 0.7236 0.7736; 0.2437 0.7683 0.2353; 0.7007 0.2826 0.7345; 0.7803 0.7986 0.7641; 0.7602 0.2497 0.2722; 0.7398 0.7495 0.2397"}}, "notes_on_the_results": {"doubts": ["In PBEsol a vibration that carries a dipole is so soft that the static permittivity normal to the film is uncertain by more than 20%.", "The dopants have one of several orientations to the film, the same at every strain. In the stress-free cell, PBEsol's permittivity is 82.7 normal to this plane, and 82.7 to 95.4 over the planes that are equivalent without dopants or distortions.", "In the LDA a field of 1 MV/cm seems to switch the cell to another polarisation or form, which may even lie slightly lower, so the permittivity between the fields includes that jump, and may not be reversible.", "In r²SCAN+rVV10, PBEsol and the LDA the cell is polar, so its permittivity may be a frozen ferroelectric's, and far from that at room temperature."]}, "run_times": ["a search with the learned potential PET-MAD, 2 runs (20 atoms): 115 to 127 s each on 16 vCPUs (AMD EPYC).", "PBEsol relaxation in VASP, 8 runs (20 atoms): 199 to 1,094 s each on 16 vCPUs (AMD EPYC, Intel Xeon).", "PBEsol forces on displaced atoms in VASP, 14 runs (20 atoms): 739 to 1,348 s each on 16 vCPUs (AMD EPYC).", "r²SCAN+rVV10 relaxation in VASP, 3 runs (20 atoms): 583 to 1,253 s each on 16 vCPUs (AMD EPYC, Intel Xeon).", "PBEsol permittivity and Born charges by perturbation theory in VASP, 3 runs (20 atoms): 568 to 697 s each on 16 vCPUs (AMD EPYC).", "r²SCAN+rVV10 forces on displaced atoms in VASP, 15 runs (20 atoms): 504 to 1,000 s each on 16 vCPUs (AMD EPYC, Intel Xeon).", "r²SCAN+rVV10 relaxation under constant forces in VASP, 3 runs (20 atoms): 942 to 1,379 s each on 16 vCPUs (AMD EPYC, Intel Xeon).", "r²SCAN+rVV10 levels on a fine mesh in VASP (20 atoms): 372 s on 16 vCPUs (AMD EPYC).", "PBEsol relaxation under constant forces in VASP, 2 runs (20 atoms): 291 to 332 s each on 16 vCPUs (AMD EPYC).", "PBEsol levels on a fine mesh in VASP, 3 runs (20 atoms): 188 to 244 s each on 16 vCPUs (AMD EPYC).", "LDA relaxation in VASP, 2 runs (20 atoms): 290 to 567 s each on 16 vCPUs (AMD EPYC).", "LDA forces on displaced atoms in VASP, 8 runs (20 atoms): 127 to 770 s each on 16 vCPUs (AMD EPYC, Intel Xeon).", "LDA permittivity and Born charges by perturbation theory in VASP (20 atoms): 667 s on 16 vCPUs (Intel Xeon).", "LDA relaxation under constant forces in VASP, 2 runs (20 atoms): 783 to 850 s each on 16 vCPUs (AMD EPYC).", "LDA levels on a fine mesh in VASP (20 atoms): 183 s on 16 vCPUs (AMD EPYC).", "HSE06 single point in VASP, 2 runs (20 atoms): 488 to 494 s each on 32 vCPUs (AMD EPYC).", "dielectric-dependent hybrid single point in VASP (20 atoms): 400 s on 32 vCPUs (AMD EPYC)."]}